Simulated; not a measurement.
{"formula": "YVO3", "space_group": "Pnma", "property": "vacancy", "of": {"defect": "V vacancy", "charge": 0}, "method": {"name": "r²SCAN+U (U = 1 eV on V) supercell, relaxed in a fixed cell", "program": "dft"}, "notes": ["Those differ slightly, which adds to the error of any difference between the runs, and can by itself fail a check.", "Only the neutral defect was calculated, though in a crystal with a gap a charged one may cost less.", "The remaining notes are on the crystal's structure and ground state.", "In our tests on oxides, the gap in r²SCAN with a U missed measured ones by 0.5 eV on average, and was about as often too wide as too narrow.", "r²SCAN+U can choose the wrong magnetic order, or give one to a crystal that really has none."], "values": {"formation_energy_with_its_atom_put_in_its_element_eV": null, "element_as": null, "change_of_net_moment_muB": null}, "structure": {"cell": {"a": 5.683, "b": 7.534, "c": 5.273}, "sites": [["Y", "4c", 0.0711, 0.25, 0.4808], ["V", "4a", 0, 0, 0], ["O", "4c", 0.4559, 0.25, 0.6141], ["O", "8d", 0.189, 0.5567, 0.695]], "relaxed_in": "r²SCAN+U (U = 1 eV on V)", "starting_structure": "a measured one from the Crystallography Open Database"}, "ground_state": {"method": "r²SCAN+U", "program": "dft", "energy_above_hull_meV_per_atom": 0, "magnetic_order": "ferromagnetic"}, "notes_on_the_results": {"notes": ["Its energy isn't settled. It changes how the orbitals are filled over 5.0 Å away, so the supercell has left the crystal's state. In a supercell of 80 atoms that repeats every 10.5 Å, the calculation gave 3.59 eV for the vacancy, against V's fitted energy. The cell's net moment changed by −5.00 μB. A lone vacancy's energy in this crystal may be very different, so nothing here counts as a value. A learned potential (PET-OMat) gave DFT its first guess. Three further starting structures for DFT had a new bond or two between the vacancy's anions. One of those gave the lowest form, though those anions moved apart again."]}, "run_times": {"this_property": ["The learned potential PET-OMat, relaxations of a supercell with a vacancy (79 atoms, 1 defect position): 56 s on 16 vCPUs (AMD EPYC).", "r²SCAN+U relaxation in a fixed cell, with its SCF unconverged (79 atoms, 16 k-points, spin-polarised): 23 min on 16 vCPUs (AMD EPYC).", "r²SCAN+U relaxation in a fixed cell (79 atoms, 16 k-points, spin-polarised, 10 steps): 2.1 h on 32 vCPUs (AMD EPYC).", "r²SCAN+U relaxation in a fixed cell, 15 runs (16 k-points, spin-polarised): from 6.7 min (79 atoms, 15 steps) to 30 min (79 atoms, 20 steps) on 16 vCPUs (AMD EPYC), summing to 4.1 h.", "r²SCAN+U single point (20 atoms, 64 k-points, spin-polarised): 17 s on 4 vCPUs (AMD EPYC).", "r²SCAN+U single point, 3 runs (spin-polarised): from 17 s (20 atoms, 192 k-points) to 5.7 min (79 atoms, 48 k-points) on 16 vCPUs (AMD EPYC), summing to 10 min.", "Together these used 141 vCPU-hours.", "Its runs, timed or not, include those on the perfect crystal, but not any shared ones behind its element's energy."]}}